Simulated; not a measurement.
{"formula": "NaSr2PuO6", "space_group": "P2_1/c", "property": "Bader charges", "method": {"name": "r²SCAN+U (U = 1 eV on Pu), with Bader's analysis of the density", "program": "our DFT code", "known_error": "In our tests on over 100 crystals, our DFT code's and VASP's mean charges of an element differed by 0.01 e in the median, and by about 0.3 e at most, in perchlorates, where our DFT code's match a calculation with all the electrons."}, "notes": ["A Bader charge is not an oxidation state: in a salt it's usually smaller, and in an alloy it also counts how the atoms share the space.", "Our own script averages the atoms' charges, and gives any maximum of the density on a bond between two like atoms of a non-metal or metalloid to those atoms.", "The values leave out spin–orbit coupling.", "The remaining notes are on the crystal's structure and ground state.", "With spin–orbit coupling a gap in r²SCAN+U is usually too narrow, so it needn't be nearer the real one than the gap without.", "r²SCAN+U can choose the wrong magnetic order, or give one to a crystal that really has none."], "caution": "The crystal's structure or ground state is in some doubt; see the notes after the results.", "values": {"mean_charges_e": {"Na": 0.88, "Sr": 1.64, "Pu": 2.69, "O": -1.14}, "mean_basin_volumes_Å3": {"Na": 7.8, "Sr": 17.0, "Pu": 12.7, "O": 15.4}}, "structure": {"cell": {"a": 5.858, "b": 6.051, "c": 10.086, "beta": 124.8}, "sites": [["Na", "2a", 0, 0, 0], ["Sr", "4e", 0.2324, 0.0533, 0.7463], ["Pu", "2d", 0.5, 0, 0.5], ["O", "4e", 0.1792, 0.1818, 0.4561], ["O", "4e", 0.2626, 0.7283, 0.4401], ["O", "4e", 0.3712, 0.0411, 0.2713]], "relaxed_in": "r²SCAN+U (U = 1 eV on Pu)", "starting_structure": "a calculated one from the Alexandria database"}, "ground_state": {"method": "r²SCAN+U", "program": "our DFT code", "energy_above_hull_meV_per_atom": 0, "magnetic_order": "ferromagnetic", "kind_of_order_is_decided_in_this_method": false}, "notes_on_the_results": {"notes": ["The remaining notes are on the crystal's structure and ground state.", "The ground state's moments on plutonium are the spins alone, without the orbital moments that spin–orbit coupling brings. The real moments on plutonium, and their order, may be quite different, or they may vanish.", "The magnetic order is undecided, since the lowest states are too close to rank with confidence.", "The gap depends on the order: in r²SCAN+U and on the same k-points, another state, with opposed spins and no net moment, has a gap that is 0.09 eV wider."]}, "run_times": {"this_property": ["Our DFT code, r²SCAN+U single point with Bader charges (20 atoms, 160 k-points, spin-polarised): 85 s on 16 vCPUs (Intel Xeon)."]}}